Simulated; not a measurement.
{"formula": "Cu2CdGeSe4", "space_group": "I-42m", "property": "point defect", "of": {"defect": "Cu on Ge's site"}, "method": {"name": "r²SCAN supercell at one k-point, searched from several starting structures in PBEsol, corrected for its size, and set against HSE06's band edges", "program": "VASP 6.6.1, with our DFT code for the band edges and the permittivity, and pydefect 0.10.1 for the correction", "known_error": "This sort of defect wasn't checked systematically, but donors' levels deeper than 0.1 eV were 0.4 eV from measured ones on average, and anion vacancies' 0.6 eV; formation energies were 0.5 eV off for Schottky and Frenkel pairs, nearly all in halides, and a like calculation of neutral oxygen vacancies was 0.8 eV off."}, "notes": ["Charges from +3 to −3 were calculated, in a supercell of 48 atoms whose images lie 10.7 Å apart. There, at one mean-value k-point, away from Γ, VASP relaxed 21 defect structures with PBEsol, and then, with r²SCAN, the best at each charge that the defect held. A relaxation stops, often at its first step in the second functional, once it is predicted to gain under 4 meV more in the first or 8 meV in the second, and that gain is counted. One that runs out of steps may have up to 50 meV left. The size correction (after Kumagai and Oba) uses a static permittivity of 13.2 to 13.5 by axis, from our DFT code's perturbation theory with r²SCAN. That functional gives this crystal a direct gap of only 0.16 eV, so the permittivity is a rough one, from a coarse k-mesh that avoids the points of high symmetry.", "Each charge's spin was chosen at a k-point that splits degenerate levels, and in PBEsol unless another came close there, so a higher one may be the true one. Only the nearest neighbours are listed, so longer bonds may be left out.", "The remaining notes are on the crystal's structure and ground state.", "r²SCAN puts Cu's and Ag's filled d levels too high, so such a compound's gap is typically 0.6 to 1.1 eV too narrow, and can close."], "caution": "Some of these results are doubtful; see the notes after them.", "structure": {"cell": {"a": 5.773, "c": 11.081}, "sites": [["Cu", "4d", 0, 0.5, 0.25], ["Cd", "2a", 0, 0, 0], ["Ge", "2b", 0, 0, 0.5], ["Se", "8i", 0.2307, 0.2307, 0.3648]], "relaxed_in": "r²SCAN", "starting_structure": "a calculated one from the Materials Project"}, "values": {"host_band_gap_eV": 0.85, "stable_charges": [0, -1], "further_charges_may_be_stable": true, "transition_levels": [{"charges": "0/-1", "above_valence_band_eV": null, "below_conduction_band_eV": null}], "formation_energy_with_fermi_level_at_valence_band_top_eV": {"0": null, "-1": 1.83, "-2": 2.87, "-3": 4.4}, "formation_energy_with_fermi_level_in_mid_gap_eV": null, "growth_for_these_energies": {"favours_the_defect": "most", "chemical_potentials_from_elements_at_0_K_eV": {"Cu": -0.2, "Ge": 0.0}, "in_equilibrium_with": ["elemental Ge", "solid GeSe₂ from the Materials Project", "solid Cu₅Ge₂Se₇ (structure by analogy)"]}, "unpaired_electrons": {"0": 3, "-1": null}}, "ground_state": {"method": "r²SCAN", "program": "our DFT code", "energy_above_hull_meV_per_atom": 3, "magnetic_order": "none"}, "notes_on_the_results": {"notes": ["Aligned by the mean electrostatic potential, HSE06's valence-band top lies 0.52 eV below r²SCAN's, and its conduction-band bottom 0.16 eV above r²SCAN's, whose gap is 0.16 eV with the supercell's settings. Unless it is said below, a deep level stays put while those edges move, so its depth changes by that edge's shift.", "It isn't clear whether one of its orbitals shifts with a band edge from r²SCAN to HSE06, which leaves its donor level and its acceptor level unsettled.", "At a charge of −1, with two unpaired electrons, it has 4 Se at 2.38 Å, where Ge had 4 Se at 2.41 Å. At a charge of 0, with three unpaired electrons, it has 4 Se at 2.38 Å, where Ge had 4 Se at 2.41 Å.", "These energies put the crystal 3 meV per atom above its competing phases of other formulas, which is within the functional's error, so it is taken as level with them, which narrows the chemical potentials' range or fixes them.", "At a charge of −1 the defect can capture a hole from the valence-band top, which frees 0.54 eV. Its luminescence isn't settled, since its level (0/−1) turns on whether one of its orbitals moves with a band edge, which is in doubt, so these numbers are only for information. The atoms then move, by 1.4 amu^½ Å in mass-weighted distance, and give 0.05 eV to phonons, so the emission peaks at 0.49 eV. Of that relaxation, 0.02 eV is the correction for the cell's size, mostly for the ions' polarisation beyond it. The motion and its forces are only those within the cell. They relax too little within the cell for the phonons' energy to be told from noise, but by a classical estimate the band is 0.12 eV wide at half its height at 300 K. As it came, that energy is 19 meV, for a Huang–Rhys factor of 2.9, which is only for information. The two states' parabolas cross 1.1 eV up, which is the classical barrier to capture without light. Any error in HSE06's gap passes into these energies.", "Where Cu has a partly filled d or f shell, its levels are less sure, since r²SCAN misplaces such a shell. The spin isn't settled, since with no unpaired electrons the charge of −1 lies only about 0.01 eV higher than with two.", "These numbers aren't settled, and are only for information. With the Fermi level at the valence-band top, the formation energy came out at 3.30 eV at a charge of +2, 2.39 eV at +1 and 1.29 eV at 0. Counted from the valence-band top, the runs put the level (0/−1) at 0.54 eV. In mid-gap the formation energy came out at 1.29 eV.", "With the Fermi level at the valence-band top, the formation energy is 4.01 eV at a charge of +3. By these runs that charge is never stable, and in a larger cell the defect may not keep it.", "The remaining notes are on the crystal's structure and ground state.", "An estimate puts this formula's other structure higher. It rests on a stored DFT result in our DFT code's r²SCAN+rVV10, shifted by a fit to the scale of our DFT code's r²SCAN. Only the shift depends on a structure that a learned potential relaxed."]}, "run_times": {"this_property": ["Our DFT code, r²SCAN single point (8 atoms, 75 k-points): 8 s on 4 vCPUs (AMD EPYC).", "Our DFT code, HSE06 single point with band energies, 2 runs (8 atoms, 75 k-points): 41 s (bands at 1 k-point) and 57 s (bands at 3 k-points) on 16 vCPUs (AMD EPYC).", "Our DFT code, HSE06 single point (8 atoms, 75 k-points): 34 s on 16 vCPUs (AMD EPYC).", "Our DFT code, r²SCAN single point with band energies (8 atoms, 5×5×5 k-mesh, bands at 4 k-points): 15 s on 4 vCPUs (AMD EPYC).", "Our DFT code, r²SCAN DFPT permittivity and Born charges with their ground state (8 atoms, 75 k-points): 18 min on 4 vCPUs (AMD EPYC).", "Our DFT code, r²SCAN DFPT Γ-point phonons with their ground state (8 atoms, 75 k-points): 13 min on 16 vCPUs (AMD EPYC).", "pydefect, finite-size charge corrections, 26 runs: 2 to 3 s each on 4 vCPUs (AMD EPYC), summing to 60 s.", "Its runs, timed or not, include those on the perfect crystal, and any on an element, but not those behind its hull of competing phases."]}}